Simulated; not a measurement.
{"material": "amorphous ZrO₂ on In₂AsP", "family": "amorphous insulators on silicon, germanium and other cubic channels", "design": {"channel": "In2AsP", "host": "Zr", "guest": null, "share": 0.4, "nitrogen": 0}, "what": "one periodic stack of amorphous ZrO₂ and In₂AsP(001), with two interfaces", "formula": "In48Zr48As20O108P20", "method": "A stack is periodic, with two abrupt interfaces on In₂AsP(001), and has no native oxide, interlayer, hydrogen or fixed charge. Both of the channel's faces end in In. The insulator has just enough extra anions to take the electrons of the faces' cut bonds. The channel is an unstrained, ordered cell of eight atoms, and not a random alloy. The insulator was melted and quenched between the faces by the learned potential PET-MAD, with every mass set to 25 u, under restraints that keep the channel whole, its back bonds free of anions, the anions apart and the film unpolarised. Then r²SCAN relaxed it for up to about eight steps at one k-point, with the channel's inner planes held, and lined up the two sides by the potentials at their atoms. The insulator's edges are medians over 6 cells of the glass alone, which PET-MAD quenched and r²SCAN relaxed. They are from PBE0 with 1/ε∞ of exact exchange, in one snapshot of PET-MAD's zero-point and 300 K vibrations. The channel's edges are HSE06's at r²SCAN's lattice, with the valence edge raised as spin–orbit coupling raises r²SCAN's. The code is our DFT code, but for the channel's lattice and spin–orbit shift and the glass's ε∞, which are VASP's.", "check_against_measurements": {"summary": "This method failed its check, against internal photoemission from one group on 12 channels and photoemission from seven groups on silicon. Between channels, a change in the insulator's conduction edge over the channel's valence edge was 0.68 eV off (root mean square), where 0.5 was allowed and predicting no change gives 0.70. A change of insulator was 0.69 eV off for electrons, against 0.64, and 0.87 for holes, against 0.92. Without silica, both were about twice as far off as predicting no change. Against internal photoemission, the conduction edges of insulators other than silica lay 0.5 eV too low on silicon, on average, and 0.5 eV too high on germanium. Barriers for holes were 0.7 eV too high on average, and Al₂O₃'s and HfO₂'s on silicon 0.9 to 2.3 eV too high. Nine of the alloy channels weren't compared, SiGe among them. The channel's gap, which the barrier for electrons subtracts, is unchecked, as are the density, the permittivity and the bonds.", "properties": {}}, "caveats": ["The potential feels no long-range field, and it sets where the ions near the interface end up, and so the interface's dipole. Melting eight pairs again in r²SCAN moved their mean barriers by up to 0.7 eV, and the standard errors leave that out.", "A stack has a gap if r²SCAN gives it over 0.3 eV at its one k-point. The others are averaged in, and the mean is unsound if they are the majority.", "By our own rule, a cell is partly crystallised if its cations' strongest Bragg peak is over half a perfect crystal's. Glassy ones have 0.15 to 0.4 of it, and some lie between.", "The hybrid's gaps of these glasses can miss those of real films by about 2 eV either way. Silica's is 9.9 eV against a measured 8.9 (Afanas'ev and Stesmans, 2000)."], "this_stack": {"electron_barrier_ev": 2.143, "hole_barrier_ev": 2.561, "r2scan_gap_at_one_k_point_ev": 1.482}, "mean_of_all_stacks": {"electron_barrier_ev": 2.43, "hole_barrier_ev": 2.275, "percent_with_a_gap": 100.0}, "partly_crystallised": false, "strongest_bragg_peak_of_the_cations": 0.359, "mean_atom_of_the_channel_faces": {"bonds_to_insulator_anions": 2.5, "bonds_to_insulator_cations": 0.125, "bonds_along_the_face": 0.0, "share_with_under_four_bonds": 0.0}, "largest_force_left_ev_angstrom": 0.059, "quench_ps": 13.8, "structure_from_learned_potential": {"lattice_angstrom": [[12.012, 0.0, 0.0], [0.0, 12.012, 0.0], [0.0, 0.0, 31.323]], "sites_fractional": [["In", 0.9733, 0.9712, 0.4695], ["In", 0.2696, 0.2721, 0.4596], ["In", 0.0628, 0.5254, 0.4841], ["In", 0.2622, 0.7851, 0.4843], ["In", 0.5243, 0.0172, 0.4804], ["In", 0.7097, 0.2407, 0.4845], ["In", 0.51, 0.5003, 0.4894], ["In", 0.7529, 0.7524, 0.4887], ["P", 0.1255, 0.3897, 0.4257], ["As", 0.388, 0.1187, 0.427], ["P", 0.1291, 0.8759, 0.43], ["As", 0.3854, 0.637, 0.438], ["P", 0.6214, 0.38, 0.4329], ["As", 0.8644, 0.1358, 0.436], ["P", 0.6399, 0.8791, 0.4348], ["As", 0.8889, 0.6268, 0.4388], ["In", 0.0011, 0.2523, 0.3839], ["In", 0.2469, 0.0006, 0.3819], ["In", 0.0031, 0.7453, 0.3842], ["In", 0.2604, 0.5159, 0.3839], ["In", 0.5108, 0.2558, 0.3821], ["In", 0.7485, 0.0036, 0.3836], ["In", 0.5101, 0.7551, 0.3864], ["In", 0.7531, 0.5061, 0.3876], ["P", 0.125, 0.125, 0.3355], ["As", 0.375, 0.375, 0.3355], ["P", 0.125, 0.625, 0.3355], ["As", 0.375, 0.875, 0.3355], ["P", 0.625, 0.125, 0.3355], ["As", 0.875, 0.375, 0.3355], ["P", 0.625, 0.625, 0.3355], ["As", 0.875, 0.875, 0.3355], ["In", 0.004, 0.0, 0.2876], ["In", 0.246, 0.25, 0.2876], ["In", 0.004, 0.5, 0.2876], ["In", 0.246, 0.75, 0.2876], ["In", 0.504, 0.0, 0.2876], ["In", 0.746, 0.25, 0.2876], ["In", 0.504, 0.5, 0.2876], ["In", 0.746, 0.75, 0.2876], ["P", 0.125, 0.375, 0.2397], ["As", 0.375, 0.125, 0.2397], ["P", 0.125, 0.875, 0.2397], ["As", 0.375, 0.625, 0.2397], ["P", 0.625, 0.375, 0.2397], ["As", 0.875, 0.125, 0.2397], ["P", 0.625, 0.875, 0.2397], ["As", 0.875, 0.625, 0.2397], ["In", 0.004, 0.25, 0.1917], ["In", 0.246, 0.0, 0.1917], ["In", 0.004, 0.75, 0.1917], ["In", 0.246, 0.5, 0.1917], ["In", 0.504, 0.25, 0.1917], ["In", 0.746, 0.0, 0.1917], ["In", 0.504, 0.75, 0.1917], ["In", 0.746, 0.5, 0.1917], ["P", 0.125, 0.125, 0.1438], ["As", 0.375, 0.375, 0.1438], ["P", 0.125, 0.625, 0.1438], ["As", 0.375, 0.875, 0.1438], ["P", 0.625, 0.125, 0.1438], ["As", 0.875, 0.375, 0.1438], ["P", 0.625, 0.625, 0.1438], ["As", 0.875, 0.875, 0.1438], ["In", 0.0128, 0.9932, 0.0947], ["In", 0.2473, 0.2488, 0.0972], ["In", 0.0085, 0.4959, 0.093], ["In", 0.2455, 0.7478, 0.0942], ["In", 0.502, 0.0036, 0.0953], ["In", 0.7482, 0.2499, 0.0971], ["In", 0.5081, 0.4995, 0.0942], ["In", 0.7473, 0.7448, 0.0955], ["P", 0.1156, 0.3483, 0.0492], ["As", 0.375, 0.1299, 0.0465], ["P", 0.1287, 0.8701, 0.0433], ["As", 0.3703, 0.6163, 0.0413], ["P", 0.6406, 0.3804, 0.0492], ["As", 0.8641, 0.1076, 0.0508], ["P", 0.6196, 0.8681, 0.0474], ["As", 0.8784, 0.63, 0.0454], ["In", 0.9641, 0.2003, 0.9882], ["In", 0.2451, 0.0047, 0.9958], ["In", 0.0033, 0.7458, 0.9899], ["In", 0.2311, 0.4755, 0.0021], ["In", 0.5259, 0.2467, 0.0047], ["In", 0.7486, 0.9759, 0.9982], ["In", 0.4617, 0.7883, 0.0034], ["In", 0.7533, 0.505, 0.996], ["O", 0.2746, 0.8029, 0.5568], ["O", 0.2061, 0.4247, 0.6843], ["O", 0.1547, 0.6576, 0.5108], ["O", 0.952, 0.9661, 0.7079], ["Zr", 0.7479, 0.1452, 0.8033], ["Zr", 0.0162, 0.4904, 0.9384], ["O", 0.8635, 0.2207, 0.7548], ["O", 0.9485, 0.4522, 0.5267], ["O", 0.6499, 0.4756, 0.8638], ["O", 0.0104, 0.2781, 0.6479], ["O", 0.5075, 0.8545, 0.8908], ["O", 0.8785, 0.0211, 0.7938], ["Zr", 0.5392, 0.4665, 0.9181], ["O", 0.6266, 0.976, 0.6765], ["O", 0.3398, 0.0638, 0.8498], ["O", 0.9062, 0.7713, 0.6876], ["O", 0.3171, 0.4908, 0.5967], ["O", 0.8253, 0.3925, 0.7], ["Zr", 0.5182, 0.8507, 0.6559], ["O", 0.5947, 0.1446, 0.5185], ["O", 0.7439, 0.8529, 0.7314], ["Zr", 0.6581, 0.9217, 0.8744], ["O", 0.1671, 0.4521, 0.5407], ["O", 0.3763, 0.9541, 0.662], ["Zr", 0.19, 0.231, 0.9307], ["O", 0.6838, 0.5706, 0.5041], ["Zr", 0.4068, 0.0815, 0.6161], ["O", 0.6891, 0.3016, 0.9107], ["O", 0.8759, 0.8893, 0.8785], ["O", 0.1476, 0.5846, 0.9086], ["Zr", 0.5969, 0.9363, 0.7493], ["Zr", 0.6612, 0.156, 0.6818], ["O", 0.8417, 0.5854, 0.7548], ["O", 0.0382, 0.7558, 0.7712], ["Zr", 0.2866, 0.4975, 0.8805], ["O", 0.8559, 0.6479, 0.5706], ["Zr", 0.5179, 0.3819, 0.8096], ["O", 0.8188, 0.0971, 0.6667], ["O", 0.684, 0.7776, 0.6591], ["O", 0.2773, 0.0817, 0.7735], ["O", 0.092, 0.6815, 0.6807], ["O", 0.2476, 0.3951, 0.9353], ["Zr", 0.0546, 0.8282, 0.7143], ["O", 0.9948, 0.2334, 0.5656], ["Zr", 0.7156, 0.7149, 0.5983], ["O", 0.4992, 0.8068, 0.717], ["Zr", 0.8543, 0.7209, 0.8832], ["Zr", 0.976, 0.9756, 0.9259], ["O", 0.7445, 0.0757, 0.862], ["O", 0.1297, 0.1434, 0.7094], ["O", 0.0841, 0.5672, 0.9894], ["Zr", 0.6945, 0.139, 0.9215], ["Zr", 0.7911, 0.4961, 0.545], ["O", 0.4639, 0.4861, 0.7575], ["Zr", 0.521, 0.4382, 0.7008], ["O", 0.5444, 0.0648, 0.8974], ["O", 0.0737, 0.9667, 0.8612], ["O", 0.4249, 0.7962, 0.8012], ["O", 0.0811, 0.5601, 0.6067], ["O", 0.4153, 0.2245, 0.5775], ["O", 0.7037, 0.9495, 0.9335], ["Zr", 0.8311, 0.3932, 0.7627], ["O", 0.8534, 0.4376, 0.9454], ["O", 0.6811, 0.4475, 0.7841], ["O", 0.5128, 0.6098, 0.8233], ["Zr", 0.2003, 0.8839, 0.6142], ["Zr", 0.4225, 0.729, 0.8609], ["O", 0.2657, 0.7083, 0.628], ["O", 0.3633, 0.3897, 0.4929], ["O", 0.5946, 0.9805, 0.8111], ["O", 0.8731, 0.4166, 0.6024], ["O", 0.2681, 0.0274, 0.5847], ["O", 0.8476, 0.7535, 0.811], ["Zr", 0.1741, 0.0735, 0.8249], ["O", 0.4832, 0.3552, 0.9575], ["O", 0.3161, 0.1638, 0.6661], ["O", 0.4253, 0.88, 0.5003], ["O", 0.8714, 0.1146, 0.9367], ["O", 0.6431, 0.7818, 0.5446], ["O", 0.5949, 0.2226, 0.8126], ["Zr", 0.317, 0.355, 0.5538], ["O", 0.4214, 0.5933, 0.9079], ["O", 0.1816, 0.9115, 0.6844], ["Zr", 0.9706, 0.6763, 0.6304], ["O", 0.8256, 0.6038, 0.6535], ["O", 0.8523, 0.0641, 0.5813], ["Zr", 0.4831, 0.5429, 0.6038], ["Zr", 0.3975, 0.986, 0.9062], ["O", 0.0712, 0.1894, 0.7958], ["Zr", 0.6825, 0.6097, 0.8172], ["Zr", 0.0626, 0.3385, 0.8302], ["Zr", 0.2822, 0.0425, 0.7105], ["O", 0.0549, 0.0174, 0.5255], ["O", 0.1971, 0.4221, 0.8345], ["O", 0.689, 0.7404, 0.8672], ["O", 0.3051, 0.1078, 0.9403], ["Zr", 0.582, 0.2782, 0.5822], ["O", 0.3796, 0.906, 0.9681], ["O", 0.982, 0.4085, 0.879], ["O", 0.67, 0.5482, 0.5944], ["O", 0.4573, 0.0393, 0.7401], ["O", 0.0854, 0.9705, 0.7761], ["O", 0.9265, 0.65, 0.9337], ["O", 0.7141, 0.3353, 0.5426], ["Zr", 0.7494, 0.4441, 0.6483], ["O", 0.4974, 0.418, 0.5547], ["O", 0.5248, 0.7154, 0.6133], ["O", 0.6465, 0.1321, 0.983], ["O", 0.5597, 0.1479, 0.6286], ["O", 0.4028, 0.2726, 0.7887], ["O", 0.2963, 0.8447, 0.8846], ["O", 0.8245, 0.2991, 0.8286], ["O", 0.9026, 0.8966, 0.9743], ["O", 0.0523, 0.3164, 0.9544], ["Zr", 0.4524, 0.6756, 0.7608], ["Zr", 0.4659, 0.7986, 0.5535], ["O", 0.07, 0.0082, 0.6086], ["Zr", 0.7998, 0.4, 0.881], ["O", 0.6325, 0.6788, 0.7607], ["O", 0.6852, 0.0856, 0.7437], ["O", 0.0595, 0.7979, 0.597], ["Zr", 0.9433, 0.9313, 0.5708], ["O", 0.8421, 0.5663, 0.8483], ["O", 0.7289, 0.2687, 0.6289], ["O", 0.1479, 0.2076, 0.8713], ["Zr", 0.2476, 0.591, 0.6774], ["Zr", 0.7511, 0.6809, 0.7115], ["O", 0.3043, 0.6558, 0.7296], ["O", 0.0861, 0.833, 0.9362], ["O", 0.8806, 0.8702, 0.5127], ["O", 0.4307, 0.4054, 0.8637], ["O", 0.4862, 0.9303, 0.5947], ["O", 0.9846, 0.4481, 0.7876], ["O", 0.4199, 0.545, 0.6663], ["O", 0.5946, 0.2909, 0.7096], ["Zr", 0.8051, 0.9201, 0.6754], ["Zr", 0.1592, 0.7441, 0.8886], ["O", 0.6476, 0.542, 0.6916], ["O", 0.1899, 0.2858, 0.6005], ["O", 0.021, 0.725, 0.8523], ["Zr", 0.1336, 0.129, 0.5618], ["Zr", 0.4448, 0.1192, 0.7993], ["Zr", 0.9866, 0.1035, 0.7466], ["Zr", 0.9595, 0.6233, 0.7985], ["Zr", 0.881, 0.1997, 0.6164], ["Zr", 0.2272, 0.6243, 0.5697], ["O", 0.2736, 0.6497, 0.8487], ["O", 0.2256, 0.2192, 0.5212], ["O", 0.4144, 0.6332, 0.5483], ["O", 0.8428, 0.8426, 0.6139], ["Zr", 0.1698, 0.2728, 0.6664], ["O", 0.0933, 0.0882, 0.9595], ["O", 0.5607, 0.3968, 0.6326], ["Zr", 0.0405, 0.3959, 0.5809], ["Zr", 0.9648, 0.8895, 0.816], ["O", 0.6387, 0.5581, 0.9533]]}, "structure_after_r2scan": {"lattice_angstrom": [[12.012, 0.0, 0.0], [0.0, 12.012, 0.0], [0.0, 0.0, 31.323]], "sites_fractional": [["In", 0.9662, 0.9675, 0.4695], ["In", 0.2618, 0.2686, 0.4596], ["In", 0.0544, 0.522, 0.4838], ["In", 0.2539, 0.7829, 0.4843], ["In", 0.517, 0.0155, 0.4813], ["In", 0.7026, 0.2367, 0.4854], ["In", 0.5016, 0.4944, 0.489], ["In", 0.7449, 0.7497, 0.4892], ["P", 0.1206, 0.3883, 0.4252], ["As", 0.3843, 0.1183, 0.4275], ["P", 0.1245, 0.8758, 0.4298], ["As", 0.3809, 0.6359, 0.4387], ["P", 0.6189, 0.378, 0.4333], ["As", 0.8606, 0.1351, 0.4368], ["P", 0.6351, 0.8789, 0.4354], ["As", 0.8845, 0.6274, 0.4393], ["In", 0.9985, 0.2492, 0.3839], ["In", 0.2453, 0.9995, 0.3819], ["In", 0.0009, 0.7435, 0.3841], ["In", 0.2583, 0.5139, 0.3842], ["In", 0.5091, 0.254, 0.3823], ["In", 0.7468, 0.0025, 0.3841], ["In", 0.5075, 0.7534, 0.3867], ["In", 0.7523, 0.5045, 0.3878], ["P", 0.125, 0.125, 0.3355], ["As", 0.375, 0.375, 0.3355], ["P", 0.125, 0.625, 0.3355], ["As", 0.375, 0.875, 0.3355], ["P", 0.625, 0.125, 0.3355], ["As", 0.875, 0.375, 0.3355], ["P", 0.625, 0.625, 0.3355], ["As", 0.875, 0.875, 0.3355], ["In", 0.004, 0.0, 0.2876], ["In", 0.246, 0.25, 0.2876], ["In", 0.004, 0.5, 0.2876], ["In", 0.246, 0.75, 0.2876], ["In", 0.504, 0.0, 0.2876], ["In", 0.746, 0.25, 0.2876], ["In", 0.504, 0.5, 0.2876], ["In", 0.746, 0.75, 0.2876], ["P", 0.125, 0.375, 0.2397], ["As", 0.375, 0.125, 0.2397], ["P", 0.125, 0.875, 0.2397], ["As", 0.375, 0.625, 0.2397], ["P", 0.625, 0.375, 0.2397], ["As", 0.875, 0.125, 0.2397], ["P", 0.625, 0.875, 0.2397], ["As", 0.875, 0.625, 0.2397], ["In", 0.004, 0.25, 0.1917], ["In", 0.246, 0.0, 0.1917], ["In", 0.004, 0.75, 0.1917], ["In", 0.246, 0.5, 0.1917], ["In", 0.504, 0.25, 0.1917], ["In", 0.746, 0.0, 0.1917], ["In", 0.504, 0.75, 0.1917], ["In", 0.746, 0.5, 0.1917], ["P", 0.125, 0.125, 0.1438], ["As", 0.375, 0.375, 0.1438], ["P", 0.125, 0.625, 0.1438], ["As", 0.375, 0.875, 0.1438], ["P", 0.625, 0.125, 0.1438], ["As", 0.875, 0.375, 0.1438], ["P", 0.625, 0.625, 0.1438], ["As", 0.875, 0.875, 0.1438], ["In", 0.0112, 0.9962, 0.0937], ["In", 0.2463, 0.2487, 0.0972], ["In", 0.0089, 0.4934, 0.0928], ["In", 0.2467, 0.7451, 0.0931], ["In", 0.5055, 0.9984, 0.0946], ["In", 0.7482, 0.2503, 0.0967], ["In", 0.5008, 0.5029, 0.094], ["In", 0.7443, 0.7483, 0.0954], ["P", 0.1057, 0.3382, 0.0501], ["As", 0.3803, 0.1307, 0.0475], ["P", 0.1269, 0.8679, 0.0428], ["As", 0.3612, 0.6085, 0.0396], ["P", 0.637, 0.3843, 0.0499], ["As", 0.8521, 0.1007, 0.0503], ["P", 0.61, 0.8556, 0.0456], ["As", 0.8716, 0.6269, 0.0463], ["In", 0.9371, 0.193, 0.9853], ["In", 0.2739, 0.9812, 0.0019], ["In", 0.9884, 0.7468, 0.9917], ["In", 0.2178, 0.4638, 0.0022], ["In", 0.5255, 0.2511, 0.0048], ["In", 0.733, 0.9693, 0.9967], ["In", 0.4874, 0.7415, 0.9919], ["In", 0.7282, 0.5222, 0.9963], ["O", 0.2656, 0.7997, 0.5572], ["O", 0.1907, 0.4178, 0.6841], ["O", 0.1483, 0.6543, 0.5106], ["O", 0.9408, 0.9606, 0.7064], ["Zr", 0.737, 0.1421, 0.803], ["Zr", 0.9912, 0.4851, 0.9413], ["O", 0.8502, 0.216, 0.7528], ["O", 0.9383, 0.4485, 0.5265], ["O", 0.6435, 0.4959, 0.8753], ["O", 0.9973, 0.2633, 0.6499], ["O", 0.4873, 0.8412, 0.886], ["O", 0.8637, 0.0171, 0.7928], ["Zr", 0.5196, 0.4873, 0.9198], ["O", 0.6131, 0.9713, 0.6765], ["O", 0.3208, 0.0522, 0.8513], ["O", 0.8935, 0.7648, 0.6887], ["O", 0.306, 0.4861, 0.597], ["O", 0.8119, 0.3898, 0.7008], ["Zr", 0.5054, 0.8458, 0.6555], ["O", 0.5864, 0.1435, 0.5202], ["O", 0.7316, 0.8494, 0.7313], ["Zr", 0.6397, 0.9093, 0.873], ["O", 0.1563, 0.4494, 0.5405], ["O", 0.3615, 0.9472, 0.6604], ["Zr", 0.1684, 0.2132, 0.9326], ["O", 0.6766, 0.567, 0.5041], ["Zr", 0.3956, 0.0773, 0.6157], ["O", 0.6793, 0.2853, 0.9038], ["O", 0.8586, 0.882, 0.8776], ["O", 0.1264, 0.5682, 0.9105], ["Zr", 0.5835, 0.9316, 0.748], ["Zr", 0.6494, 0.1515, 0.6822], ["O", 0.8232, 0.5769, 0.7561], ["O", 0.0202, 0.7502, 0.7718], ["Zr", 0.2644, 0.4813, 0.8821], ["O", 0.8458, 0.6435, 0.5709], ["Zr", 0.4971, 0.3685, 0.8096], ["O", 0.8053, 0.0914, 0.6668], ["O", 0.6716, 0.7724, 0.6594], ["O", 0.264, 0.0647, 0.7745], ["O", 0.0796, 0.6757, 0.6814], ["O", 0.2374, 0.376, 0.9365], ["Zr", 0.0426, 0.823, 0.7152], ["O", 0.9841, 0.2294, 0.5662], ["Zr", 0.7059, 0.7102, 0.5988], ["O", 0.4838, 0.8023, 0.7168], ["Zr", 0.8404, 0.7146, 0.8838], ["Zr", 0.9608, 0.9689, 0.9252], ["O", 0.7244, 0.0618, 0.8591], ["O", 0.1205, 0.1363, 0.7108], ["O", 0.0693, 0.5534, 0.9906], ["Zr", 0.6744, 0.1271, 0.919], ["Zr", 0.781, 0.4922, 0.5451], ["O", 0.4526, 0.4761, 0.758], ["Zr", 0.5089, 0.4329, 0.7003], ["O", 0.5238, 0.0536, 0.8961], ["O", 0.0547, 0.9589, 0.8607], ["O", 0.3855, 0.7817, 0.7987], ["O", 0.0709, 0.555, 0.6075], ["O", 0.4048, 0.2212, 0.5779], ["O", 0.681, 0.936, 0.9322], ["Zr", 0.8164, 0.3883, 0.7637], ["O", 0.8194, 0.4428, 0.9453], ["O", 0.6682, 0.4396, 0.7923], ["O", 0.4983, 0.6094, 0.8238], ["Zr", 0.1922, 0.8799, 0.6144], ["Zr", 0.3935, 0.7202, 0.8583], ["O", 0.2531, 0.703, 0.6278], ["O", 0.3541, 0.3863, 0.4935], ["O", 0.5655, 0.9652, 0.8098], ["O", 0.8642, 0.4124, 0.6033], ["O", 0.2588, 0.0235, 0.5838], ["O", 0.8298, 0.747, 0.8107], ["Zr", 0.1572, 0.0631, 0.8253], ["O", 0.4898, 0.3675, 0.9584], ["O", 0.3029, 0.1566, 0.6657], ["O", 0.4178, 0.878, 0.5008], ["O", 0.8454, 0.102, 0.9356], ["O", 0.6339, 0.7767, 0.545], ["O", 0.5793, 0.2122, 0.8119], ["Zr", 0.306, 0.3507, 0.554], ["O", 0.3911, 0.5941, 0.9107], ["O", 0.1697, 0.9046, 0.685], ["Zr", 0.9599, 0.6717, 0.6311], ["O", 0.813, 0.5996, 0.6537], ["O", 0.8442, 0.0561, 0.5823], ["Zr", 0.4725, 0.5385, 0.6038], ["Zr", 0.381, 0.9699, 0.9072], ["O", 0.0546, 0.1803, 0.7964], ["Zr", 0.6687, 0.6083, 0.8179], ["Zr", 0.0387, 0.3256, 0.8323], ["Zr", 0.2707, 0.0347, 0.7105], ["O", 0.0459, 0.0119, 0.5259], ["O", 0.1761, 0.4063, 0.837], ["O", 0.6763, 0.7337, 0.868], ["O", 0.2831, 0.0844, 0.9435], ["Zr", 0.5719, 0.274, 0.5823], ["O", 0.392, 0.8833, 0.9672], ["O", 0.961, 0.3989, 0.8816], ["O", 0.6596, 0.5438, 0.5945], ["O", 0.444, 0.0366, 0.7393], ["O", 0.0682, 0.9622, 0.7757], ["O", 0.9074, 0.6459, 0.9358], ["O", 0.7057, 0.3315, 0.5436], ["Zr", 0.7385, 0.4394, 0.6487], ["O", 0.4877, 0.4138, 0.5551], ["O", 0.5137, 0.7106, 0.6135], ["O", 0.6343, 0.1285, 0.9814], ["O", 0.5475, 0.1448, 0.6294], ["O", 0.3824, 0.2604, 0.7924], ["O", 0.2736, 0.8317, 0.8861], ["O", 0.8196, 0.2909, 0.8272], ["O", 0.8865, 0.8922, 0.9744], ["O", 0.0314, 0.3124, 0.9555], ["Zr", 0.437, 0.6683, 0.7597], ["Zr", 0.4565, 0.7941, 0.5532], ["O", 0.0626, 0.0031, 0.6085], ["Zr", 0.7824, 0.3961, 0.8807], ["O", 0.6185, 0.6767, 0.7612], ["O", 0.6715, 0.0804, 0.7443], ["O", 0.049, 0.7928, 0.5979], ["Zr", 0.9356, 0.9245, 0.5708], ["O", 0.8311, 0.5621, 0.8479], ["O", 0.7175, 0.2645, 0.6295], ["O", 0.1284, 0.1957, 0.8726], ["Zr", 0.2331, 0.5824, 0.6763], ["Zr", 0.7391, 0.6768, 0.7119], ["O", 0.2899, 0.643, 0.729], ["O", 0.0667, 0.8237, 0.9361], ["O", 0.8732, 0.8661, 0.5127], ["O", 0.4219, 0.4091, 0.8654], ["O", 0.4766, 0.9258, 0.5947], ["O", 0.9695, 0.4412, 0.7886], ["O", 0.4081, 0.5395, 0.6661], ["O", 0.5835, 0.2869, 0.7106], ["Zr", 0.7935, 0.9144, 0.6749], ["Zr", 0.1389, 0.7284, 0.8905], ["O", 0.6357, 0.5367, 0.6931], ["O", 0.1772, 0.2818, 0.6007], ["O", 0.0037, 0.7163, 0.8528], ["Zr", 0.1237, 0.125, 0.5618], ["Zr", 0.4279, 0.1037, 0.801], ["Zr", 0.9731, 0.0979, 0.7457], ["Zr", 0.9445, 0.6159, 0.7987], ["Zr", 0.8696, 0.1942, 0.6162], ["Zr", 0.2175, 0.6205, 0.5694], ["O", 0.2478, 0.6331, 0.8494], ["O", 0.215, 0.2159, 0.5211], ["O", 0.4033, 0.6293, 0.5486], ["O", 0.8327, 0.8367, 0.6144], ["Zr", 0.1572, 0.265, 0.6666], ["O", 0.0624, 0.087, 0.9551], ["O", 0.5507, 0.3933, 0.6332], ["Zr", 0.0291, 0.3932, 0.5802], ["Zr", 0.9457, 0.8832, 0.8156], ["O", 0.5921, 0.6025, 0.9642]]}, "definitions": "The barrier for holes is the channel's valence edge less the insulator's, and that for electrons is the insulator's conduction edge less the channel's. By our own rule, the glass's valence edge passes over one filled level for every 20 anions, which in oxides usually puts it 0.2 to 0.7 eV under the highest, and with nitrogen can put it further. Its conduction edge passes over up to as many empty levels that are spread over fewer than ten atoms.", "run_times": ["r²SCAN and HSE06 on the channel's crystal in our DFT code (8 atoms): 118 s on 16 vCPUs (AMD EPYC).", "melt, quench and vibrations of the glass with PET-MAD, 6 runs (99 atoms): 888 to 1,535 s each on 4 vCPUs (AMD EPYC, Intel Xeon).", "r²SCAN relaxation of the glass in our DFT code, 6 runs (99 atoms): 70 to 394 s each on 16 vCPUs (AMD EPYC, Intel Xeon).", "levels of the glass in our DFT code, once with HSE06 and twice with dielectric-dependent PBE0, 6 runs (99 atoms): 195 to 486 s each on 16 vCPUs (AMD EPYC, Intel Xeon).", "melt and quench of the insulator on the channel with PET-MAD, 10 runs (244 atoms): 581 to 1,944 s each on 16 vCPUs (AMD EPYC, Intel Xeon).", "r²SCAN relaxation of the stack in our DFT code, 10 runs (244 atoms): 250 to 656 s each on 16 vCPUs (AMD EPYC, Intel Xeon)."]}